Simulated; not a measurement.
{"material": "amorphous SiO₂/largely crystalline HfO₂ with an oxide layer of 50% C and 50% Ca", "family": "dipole layers between amorphous silica and largely crystalline hafnia", "design": {"dopant": "C", "codopant": "Ca", "share": 50}, "added_cations_1e14_per_cm2": {"C": 3.63, "Ca": 3.63}, "method": "Learned potentials made this structure. NEP89 quenched the two films, and PET-MAD relaxed them, and then, with every mass set to 25 u, melted the middle of the stack at 5000 K, held it at 3200 K for 4.5 ps, cooled it to 1400 K in 9 ps and then to 100 K, and relaxed it. r²SCAN at 500 eV (PAW, Γ point, dipole correction) then relaxed it for up to 12 steps, towards 0.12 eV/Å. Atoms tagged 0 stayed where the potentials put them, and those tagged 2 moved as one body. The undoped stacks' and crystalline oxides' values were calculated beforehand in the DFT code, with the same PAW files. A threshold shift is the vacuum step of a blank, which is the same stack with a layer of HfO₂, less this stack's. In trials with C alone, no chain of bonds joined the silica to the hafnia in 12 of 16 cells. The shift of such a cell is that of two separate faces with the oxide between them, and not of a bonded gate stack. About half of the carbon was free CO₂.", "check_against_measurements": "This method missed its check: for six elements, differences between mean shifts were 0.32 V off, where 0.25 was allowed and predicting no change gives 0.44. That supports a large change's direction, and not its size. The other quantities are unchecked. No measured shift was compared for C. No measured shift was compared for Ca.", "limits": "There is no silicon channel, gate metal or fixed charge, and the layer was put at the interface by hand. The potentials have no explicit long-range electrostatics. PET-MAD's energies favour large dipoles more than r²SCAN's do, so it probably exaggerates differences between layers. The slab's free faces can set its gap. The melt's height is fixed by an assumed volume for each oxide, which the added thickness mostly repeats.", "note": "This is one small glass. Its step scatters from glass to glass by 0.6 to 1.2 V, depending on the layer, so only the mean of many is a prediction. A state's shares are as the DFT code divides it among the atoms, and another division would give other shares.", "zero_of_the_shifts": "The blank only adds HfO₂ to HfO₂, which should shift nothing, yet its vacuum step lies 0.26 ± 0.05 V from that of the stack with no layer, for an unknown cause. So the zero of these shifts is unsure by about that much, and those from the blank were mostly more negative than the measured ones.", "threshold_shift_of_all_cells_V": {"mean": -0.777, "standard_error": 0.092, "cells": 124, "mean_from_the_stack_with_no_layer": -0.517}, "r2SCAN": {"vacuum_step_hafnia_less_silica_eV": -1.834, "slab_gap_eV": 3.289, "highest_filled_state_shares": {"O": 0.92, "Si": 0.03, "Hf": 0.0, "Ca": 0.05, "C": 0.0}, "lowest_empty_state_shares": {"O": 0.39, "Si": 0.0, "Hf": 0.6, "Ca": 0.0, "C": 0.01}, "threshold_shift_V": 0.189, "largest_force_left_eV_per_angstrom": 0.109, "dopants": {"C": {"effective_coordination_number": 2.63, "oxygen_bond_angstrom": 1.249, "share_of_its_oxygens_on_Si": 0.0, "share_of_its_oxygens_on_Hf": 0.64}, "Ca": {"effective_coordination_number": 5.14, "oxygen_bond_angstrom": 2.336, "share_of_its_oxygens_on_Si": 0.25, "share_of_its_oxygens_on_Hf": 0.65}}, "Si_O_Si_bridges": 46, "oxygens_on_one_Si": 4, "O_O_bonds": 0}, "structure_from_the_learned_potentials": {"cell_angstrom": [10.5, 10.5, 30.0], "elements": "O O O O O O Si Si Si O O O Si O Si Si Si Si O O O O O Si O O O Si O O Si O O O Si O O O Si O O Si O O O O O Si Si O Si O O O O O Si O O Si O Si O Si Si Si O O Si O O O O Hf Hf O Hf Hf O O Hf O O O Hf O O O O O O O Hf O Hf O O O O O Hf Hf O O O Hf Hf Hf O Hf O Hf O O O Hf O Hf O O O O O Hf O O O O O Hf O O Hf O Hf O O O Hf O O Hf Hf O O Ca Ca O O O O O O C O Ca O O O Ca O C C C", "tags": "11001100000011010001100001110101101101101100000100001011100001010101011112222112122221212122212121222122211211112112121221211112221211111111221211111111111111111111", "positions_angstrom": [[0.69, 5.174, 12.248], [2.92, 5.214, 10.713], [2.245, 6.961, 6.273], [9.739, 0.756, 5.487], [10.387, 1.303, 10.638], [6.875, 10.367, 10.755], [4.377, 3.445, 7.055], [8.325, 4.834, 6.835], [2.793, 5.748, 7.202], [3.972, 4.904, 6.422], [1.731, 2.239, 9.125], [9.006, 8.667, 5.814], [3.496, 0.264, 12.025], [4.027, 9.48, 12.854], [6.05, 4.673, 9.063], [7.808, 0.321, 12.057], [5.438, 9.182, 6.891], [8.047, 7.608, 6.612], [8.058, 1.578, 7.258], [1.808, 2.949, 11.576], [3.87, 7.587, 11.084], [2.16, 9.079, 8.024], [0.265, 2.458, 7.063], [9.608, 6.411, 8.846], [4.755, 3.789, 8.615], [6.951, 3.844, 10.146], [6.284, 8.07, 12.232], [0.3, 10.419, 11.33], [3.973, 8.956, 6.216], [8.445, 4.511, 12.19], [6.451, 1.424, 7.135], [7.863, 1.961, 11.859], [4.685, 3.334, 14.93], [10.213, 9.863, 7.694], [9.82, 4.912, 11.356], [10.236, 3.783, 10.266], [1.187, 9.284, 5.616], [5.461, 5.946, 9.848], [4.468, 3.123, 13.356], [9.506, 5.06, 7.948], [9.424, 6.187, 10.44], [2.17, 4.484, 11.934], [5.422, 9.258, 8.534], [1.712, 4.614, 7.673], [3.032, 2.526, 6.941], [6.487, 8.022, 6.485], [5.645, 2.652, 6.423], [3.886, 6.36, 10.043], [9.346, 2.083, 6.397], [3.34, 6.514, 8.514], [2.411, 8.58, 6.488], [6.914, 4.845, 7.682], [7.267, 0.116, 13.586], [8.411, 7.38, 8.22], [0.529, 9.311, 10.193], [9.356, 10.142, 12.094], [0.794, 2.568, 10.386], [0.404, 7.352, 8.617], [8.251, 6.157, 5.898], [1.647, 2.975, 7.696], [6.047, 0.08, 6.332], [4.714, 8.011, 12.478], [5.942, 1.275, 8.668], [7.246, 3.432, 11.687], [10.173, 9.781, 6.073], [5.629, 10.493, 9.667], [8.738, 3.546, 5.913], [4.248, 0.249, 10.548], [0.667, 8.96, 8.638], [5.861, 3.612, 12.567], [1.814, 0.138, 11.997], [3.971, 1.658, 12.81], [1.936, 6.869, 20.761], [2.026, 4.347, 22.981], [9.023, 4.341, 22.987], [0.274, 0.205, 22.689], [0.279, 6.93, 24.082], [7.319, 8.114, 20.322], [5.565, 9.066, 20.751], [7.277, 5.456, 22.702], [7.21, 10.203, 15.55], [7.277, 0.207, 22.696], [5.528, 5.787, 24.513], [0.258, 2.927, 22.498], [3.775, 1.677, 24.082], [6.925, 8.736, 18.419], [2.024, 0.537, 24.499], [5.527, 3.993, 20.879], [5.522, 2.975, 24.467], [1.991, 9.398, 20.843], [2.034, 8.23, 24.445], [3.793, 8.179, 22.494], [0.27, 1.679, 24.081], [2.404, 5.986, 17.16], [3.784, 6.932, 24.082], [9.037, 4.42, 20.767], [9.029, 8.228, 24.459], [4.026, 1.43, 18.493], [2.03, 5.79, 24.505], [2.017, 2.977, 24.448], [5.529, 9.592, 22.978], [0.388, 8.27, 20.288], [9.025, 0.532, 24.507], [3.778, 0.207, 22.687], [5.534, 8.229, 24.457], [7.095, 2.372, 20.373], [5.43, 10.465, 18.793], [5.528, 4.341, 22.99], [3.812, 9.236, 18.758], [3.74, 2.561, 20.296], [2.1, 4.07, 20.808], [5.579, 5.027, 19.078], [5.52, 0.532, 24.505], [6.669, 3.35, 18.652], [1.873, 8.081, 16.468], [7.273, 1.678, 24.089], [5.38, 1.32, 20.594], [9.024, 9.591, 22.98], [0.19, 1.919, 18.424], [9.032, 5.785, 24.511], [3.783, 2.928, 22.501], [7.311, 0.72, 19.148], [3.781, 5.454, 22.697], [9.254, 0.545, 18.545], [5.811, 0.42, 16.75], [7.026, 6.374, 19.412], [0.091, 9.631, 18.825], [9.016, 2.975, 24.465], [7.271, 2.925, 22.504], [2.027, 9.596, 22.974], [8.998, 9.116, 20.795], [0.275, 5.453, 22.696], [3.602, 8.182, 20.422], [2.01, 1.563, 20.352], [0.388, 2.701, 20.277], [9.107, 1.763, 20.453], [4.546, 6.932, 13.706], [10.172, 5.141, 15.853], [2.313, 5.508, 19.32], [4.138, 6.438, 19.602], [0.273, 8.178, 22.496], [7.281, 6.932, 24.089], [7.14, 7.025, 17.188], [7.283, 8.177, 22.499], [3.742, 4.009, 18.767], [2.051, 0.24, 18.354], [5.185, 2.614, 16.937], [9.545, 6.541, 20.263], [3.246, 4.285, 13.147], [8.74, 0.253, 16.634], [0.158, 4.798, 19.368], [1.278, 7.252, 18.49], [10.177, 1.942, 14.634], [1.824, 7.179, 17.274], [6.983, 8.26, 15.605], [3.794, 5.63, 15.279], [1.36, 1.04, 15.946], [5.613, 5.733, 17.117], [8.015, 5.793, 15.553], [6.954, 6.676, 13.681], [9.049, 6.363, 17.395], [0.504, 1.495, 15.297], [9.172, 5.706, 16.221], [9.729, 5.301, 20.119]]}, "structure_after_r2SCAN": {"cell_angstrom": [10.5, 10.5, 30.0], "elements": "O O O O O O Si Si Si O O O Si O Si Si Si Si O O O O O Si O O O Si O O Si O O O Si O O O Si O O Si O O O O O Si Si O Si O O O O O Si O O Si O Si O Si Si Si O O Si O O O O Hf Hf O Hf Hf O O Hf O O O Hf O O O O O O O Hf O Hf O O O O O Hf Hf O O O Hf Hf Hf O Hf O Hf O O O Hf O Hf O O O O O Hf O O O O O Hf O O Hf O Hf O O O Hf O O Hf Hf O O Ca Ca O O O O O O C O Ca O O O Ca O C C C", "tags": "11001100000011010001100001110101101101101100000100001011100001010101011112222112122221212122212121222122211211112112121221211112221211111111221211111111111111111111", "positions_angstrom": [[0.688, 5.164, 12.204], [2.889, 5.197, 10.667], [2.245, 6.961, 6.273], [9.739, 0.756, 5.487], [10.398, 1.254, 10.598], [6.93, 10.336, 10.638], [4.377, 3.445, 7.055], [8.325, 4.834, 6.835], [2.793, 5.748, 7.202], [3.972, 4.904, 6.422], [1.731, 2.239, 9.125], [9.006, 8.667, 5.814], [3.502, 0.183, 11.967], [4.038, 9.422, 12.826], [6.05, 4.673, 9.063], [7.831, 0.285, 11.935], [5.438, 9.182, 6.891], [8.047, 7.608, 6.612], [8.058, 1.578, 7.258], [1.761, 2.921, 11.565], [3.836, 7.615, 10.999], [2.16, 9.079, 8.024], [0.265, 2.458, 7.063], [9.608, 6.411, 8.846], [4.755, 3.789, 8.615], [7.004, 3.819, 10.069], [6.292, 8.064, 12.093], [0.314, 10.386, 11.317], [3.973, 8.956, 6.216], [8.428, 4.483, 12.13], [6.451, 1.424, 7.135], [7.917, 1.924, 11.767], [4.717, 3.187, 14.754], [10.213, 9.863, 7.694], [9.821, 4.889, 11.33], [10.202, 3.75, 10.242], [1.187, 9.284, 5.616], [5.45, 5.91, 9.894], [4.485, 3.044, 13.197], [9.506, 5.06, 7.948], [9.415, 6.175, 10.435], [2.152, 4.456, 11.883], [5.422, 9.258, 8.534], [1.712, 4.614, 7.673], [3.032, 2.526, 6.941], [6.487, 8.022, 6.485], [5.645, 2.652, 6.423], [3.868, 6.344, 10.029], [9.346, 2.083, 6.397], [3.34, 6.514, 8.514], [2.411, 8.58, 6.488], [6.914, 4.845, 7.682], [7.179, 0.055, 13.392], [8.411, 7.38, 8.22], [0.544, 9.278, 10.192], [9.367, 10.106, 12.061], [0.768, 2.543, 10.366], [0.404, 7.352, 8.617], [8.251, 6.157, 5.898], [1.647, 2.975, 7.696], [6.047, 0.08, 6.332], [4.73, 7.975, 12.37], [5.942, 1.275, 8.668], [7.278, 3.374, 11.594], [10.173, 9.781, 6.073], [5.639, 10.476, 9.632], [8.738, 3.546, 5.913], [4.262, 0.184, 10.508], [0.667, 8.96, 8.638], [5.865, 3.563, 12.415], [1.824, 0.089, 11.983], [3.968, 1.592, 12.69], [1.889, 6.195, 20.233], [1.986, 3.655, 22.454], [8.984, 3.649, 22.46], [0.235, -0.486, 22.163], [0.24, 6.239, 23.556], [7.297, 7.459, 19.826], [5.526, 8.397, 20.245], [7.238, 4.764, 22.176], [7.17, 9.7, 15.167], [7.238, -0.485, 22.17], [5.489, 5.095, 23.987], [0.219, 2.236, 21.972], [3.736, 0.986, 23.555], [6.97, 8.142, 17.953], [1.985, -0.154, 23.973], [5.512, 3.352, 20.361], [5.483, 2.283, 23.94], [1.952, 8.717, 20.291], [1.995, 7.539, 23.919], [3.754, 7.488, 21.967], [0.231, 0.987, 23.555], [2.251, 5.055, 16.71], [3.744, 6.241, 23.555], [8.997, 3.736, 20.229], [8.99, 7.536, 23.933], [3.944, 0.737, 18.079], [1.99, 5.099, 23.979], [1.978, 2.285, 23.922], [5.49, 8.9, 22.451], [0.356, 7.571, 19.749], [8.986, -0.159, 23.98], [3.739, -0.485, 22.161], [5.494, 7.537, 23.93], [7.064, 1.74, 19.845], [5.393, 9.824, 18.348], [5.489, 3.65, 22.463], [3.818, 8.535, 18.23], [3.709, 1.896, 19.809], [2.061, 3.388, 20.297], [5.576, 4.398, 18.546], [5.481, -0.16, 23.978], [6.618, 2.707, 18.117], [1.974, 7.079, 15.792], [7.234, 0.987, 23.562], [5.361, 0.678, 20.125], [8.985, 8.9, 22.453], [0.195, 1.189, 17.942], [8.993, 5.093, 23.984], [3.744, 2.236, 21.974], [7.271, 0.087, 18.671], [3.742, 4.763, 22.17], [9.221, -0.151, 18.102], [5.741, -0.181, 16.353], [7.028, 5.731, 18.924], [0.045, 8.897, 18.274], [8.977, 2.284, 23.938], [7.232, 2.234, 21.977], [1.988, 8.905, 22.447], [8.978, 8.467, 20.276], [0.236, 4.761, 22.17], [3.572, 7.498, 19.892], [1.97, 0.896, 19.91], [0.351, 2.026, 19.762], [9.079, 1.098, 19.954], [4.584, 6.796, 13.48], [10.123, 4.64, 15.199], [2.295, 4.805, 18.828], [4.104, 5.74, 19.131], [0.234, 7.486, 21.97], [7.242, 6.241, 23.562], [7.158, 6.471, 16.696], [7.244, 7.485, 21.972], [3.749, 3.331, 18.271], [2.021, -0.456, 17.969], [4.99, 1.971, 16.504], [9.532, 5.851, 19.735], [3.28, 4.215, 13.032], [8.727, -0.303, 16.197], [0.125, 4.107, 18.829], [1.33, 6.594, 17.925], [10.72, 1.551, 14.331], [1.8, 6.307, 16.722], [7.058, 7.745, 15.148], [3.832, 5.469, 15.032], [1.894, 0.54, 15.58], [5.566, 5.297, 16.688], [7.947, 5.256, 15.052], [6.927, 6.342, 13.217], [9.075, 5.782, 16.855], [1.039, 1.048, 14.962], [9.14, 5.173, 15.649], [9.701, 4.611, 19.579]]}, "run_times": ["melt and quench of 2 cells with the learned potential PET-MAD, 64 runs (164 atoms): 2,156 to 4,932 s each on 4 vCPUs (AMD EPYC, Intel Xeon).", "r²SCAN relaxation, 125 runs (164 atoms): 141 to 1,114 s each on 16 vCPUs (AMD EPYC, Intel Xeon).", "HSE06 single point, 4 runs (164 atoms): 451 to 696 s each on 16 vCPUs (AMD EPYC)."]}